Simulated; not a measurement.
{"formula": "Ni4Pt7", "space_group": "P-1", "property": "electric field gradients and quadrupole couplings", "method": {"name": "r²SCAN", "program": "our DFT code", "known_error": "These runs use our DFT code's usual PAW data, as the ground state did."}, "notes": ["The gradients are for atoms at rest. Vzz is the tensor's principal value of largest size. A coupling is the size of eQVzz/h, for the isotope's tabulated quadrupole moment Q (Stone, IAEA, INDC(NDS)-0833, 2021). A site's number counts its element's sites in the structure's order.", "Spin–orbit coupling is left out, which can move the gradients at and beside Pt. In our tests it moved some heavy elements' by next to nothing, and Bi's in Bi₂Se₃ by over half.", "The gradients are those of the magnetic state, whose order, uneven filling of the orbitals or slight distortion can give a site a gradient or an asymmetry that the structure's symmetry forbids. Where it makes a site's atoms differ, the largest is given. An NQR line leaves out the hyperfine field of that order, which would split it.", "The remaining notes are on the crystal's structure and ground state.", "r²SCAN can give a metal moments that are too large, or that the real one lacks, and can choose the wrong order."], "caution": "Some of these results are doubtful; see the notes after them.", "values": {"sites": {"Ni1": {"Vzz_1e21_V_per_m2": 2.24, "asymmetry": 0.53, "isotope": "61Ni", "quadrupole_coupling_size_MHz": 8.78, "highest_NQR_line_MHz": 4.59}, "Ni2": {"Vzz_1e21_V_per_m2": -2.77, "asymmetry": 0.86, "isotope": "61Ni", "quadrupole_coupling_size_MHz": 10.9, "highest_NQR_line_MHz": 6.06}, "Pt1": {"Vzz_1e21_V_per_m2": -6.53, "asymmetry": 0.35, "Vzz_axis": "at 39° to its shortest bond (to Pt)"}, "Pt2": {"Vzz_1e21_V_per_m2": 1.84, "asymmetry": 0.51, "Vzz_axis": "at 33° to its shortest bond (to Ni)"}, "Pt3": {"Vzz_1e21_V_per_m2": 5.36, "asymmetry": 0.46, "Vzz_axis": "at 53° to its shortest bond (to Ni)"}, "Pt4": {"Vzz_1e21_V_per_m2": -2.65, "asymmetry": 0.81, "Vzz_axis": "at 51° to its shortest bond (to Ni)"}}}, "structure": {"cell": {"a": 4.627, "b": 4.706, "c": 7.163, "alpha": 95.98, "beta": 90.16, "gamma": 99.33}, "sites": [["Ni", "2i", 0.0936, 0.5437, 0.1839], ["Ni", "2i", 0.1842, 0.0929, 0.3641], ["Pt", "1a", 0, 0, 0], ["Pt", "2i", 0.2625, 0.6436, 0.5451], ["Pt", "2i", 0.3623, 0.1808, 0.7237], ["Pt", "2i", 0.4466, 0.7196, 0.9079]], "relaxed_in": "r²SCAN", "starting_structure": "a calculated one from the Alexandria database"}, "ground_state": {"method": "r²SCAN", "program": "our DFT code", "energy_above_hull_meV_per_atom": 41, "magnetic_order": "ferromagnetic"}, "repeats": [{"of": "a calculation of field gradients", "report": ["Electric field gradients at Pt, by VASP in r²SCAN, for the crystal at rest. Vzz is the tensor's principal value of largest size, in 10²¹ V/m², and η its asymmetry. Every atom is held where it was in our DFT code's calculation of the field gradients.", "Pt1: Vzz = −10.9 at 35° to its shortest bond (to Pt) and η = 0.17.", "Pt2: Vzz = +2.73 at 22° to its shortest bond (to Ni) and η = 0.90.", "Pt3: Vzz = +8.50 at 55° to its shortest bond (to Ni) and η = 0.34.", "Pt4: Vzz = +5.19 towards a neighbouring Ni and η = 0.68.", "Of these sites Pt1 counts, since its gradient is the largest.", "Vzz at other sites: Ni1 +2.08, Ni2 −2.44 (with η = 0.82, so of unsure sign).", "Spin–orbit coupling is left out, which can move the gradients at and beside Pt.", "The number of sites follows from the structure, which the repeat holds, so it isn't checked.", "In our repeats of about 150 crystals, VASP's gradients of over 10²¹ V/m² at Os to Hg differed in size from those of our DFT code by a median 19%, and were the larger four times in five."]}], "notes_on_the_results": {"notes": ["By Löwdin's projections in our DFT code, Pt1's d orbitals hold 9.04 electrons, and dxy + dx²−y² − (dxz + dyz)/2 − dz² is +0.09, with z along the axis of Vzz; Pt3's d orbitals hold 9.00 electrons, and dxy + dx²−y² − (dxz + dyz)/2 − dz² is −0.07, with z along the axis of Vzz; Pt4's d orbitals hold 8.98 electrons, and dxy + dx²−y² − (dxz + dyz)/2 − dz² is +0.03, with z along the axis of Vzz. These counts move charge from anions to cations, so they compare only between sites with like neighbours, and to about 0.03 electron. A positive imbalance makes Vzz more positive, but uneven p orbitals, which aren't counted, often outweigh it.", "The gradient at Pt1, Pt2, Pt3 and Pt4 is what is left of large parts that cancel.", "The gradient at Ni1 and Ni2 is less sure than the known error says. In our repeats of gradients over 0.3 × 10²¹ V/m² that passed our other checks, our DFT code's and VASP's sizes differed by over a quarter at 17 of 48 sites of Ni, against 4% of the sites of most other elements.", "At Ni1 and Ni2, a coarser mesh of k-points may change the gradient by up to a quarter, or by 0.04 × 10²¹ V/m² where it is small.", "We haven't compared a gradient at Pt1, Pt2, Pt3 and Pt4 with measurement, so the known error doesn't cover it.", "Where the asymmetry is near 1, Vzz's sign and axis say little."]}, "run_times": {"this_property": ["Our DFT code, r²SCAN single point with electric field gradients (11 atoms, 1,232 k-points, spin-polarised): 2.3 min on 16 vCPUs (Intel Xeon).", "Our DFT code, r²SCAN single point with electric field gradients on a coarser k-mesh as a check (11 atoms, 560 k-points, spin-polarised): 2.3 min on 16 vCPUs (Intel Xeon).", "Our DFT code, r²SCAN single point (11 atoms, 560 k-points, spin-polarised): 2.5 min on 16 vCPUs (AMD EPYC).", "Together these used 1.9 vCPU-hours."]}}